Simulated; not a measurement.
{"formula": "HgPd2PtO6", "space_group": "Cmmm", "property": "optical response and colour of a metal", "method": {"name": "r²SCAN", "program": "dft", "known_error": "In our tests on 21 metals, its reflectance near 633 nm missed the measured one by 4 percentage points in the median, but by 19 to 28 in copper, TiN and AuAl₂, and in an earlier test by 38 in VN."}, "notes": ["The spectrum is that of independent particles, without local fields or spin–orbit coupling. The free electrons' damping isn't calculated, but taken as 0.1 eV. The transitions between bands are smeared by 0.1 eV, and their lifetimes, which would smooth peaks and dips, are left out.", "A reflectance is a flat surface's at normal incidence, and the colour is that of its mirror reflection in daylight. They and ε are means over polarisations. The film is free-standing and has that mean ε, and the sunlight is AM1.5G. The sphere is far smaller than the wavelength, and a value for a range is a mean over photon energy."], "caution": "Some of these results are doubtful; see the notes after them.", "values": {"unscreened_plasma_energy_of_free_electrons_eV": null, "polarisation_of_plasmon_and_onset": "none, as they are those of the mean ε", "lowest_plasmon_eV": null, "interband_onset_eV": null, "reflectance_percent": {"450 nm": 40, "550 nm": 47, "633 nm": 47, "650 nm": 49}, "permittivity_at_633_nm": {"ε1": 4.6, "ε2": 17}, "interband_ε2": {"0.5 eV": 9.7, "0.75 eV": 11, "1 eV": 6.0, "1.25 eV": 18, "1.5 eV": 15, "2 eV": 16, "3 eV": 9.0, "5 eV": 7.2}, "colour_CIELAB": {"L*": 74, "a*": -3, "b*": 7, "C*": 7}, "sunlight_absorbed_by_an_opaque_piece_percent": 55, "daylight_through_a_10_nm_film_percent": 30, "width_of_hyperbolic_range_eV": 0.0, "absorption_of_a_small_sphere_in_water_um2_per_um3": {"400 to 700 nm": 18, "700 to 1350 nm": 3.8}, "mean_interband_ε2_from_800_to_2500_nm": 12}, "structure": {"cell": {"a": 7.277, "b": 10.316, "c": 3.134}, "sites": [["Hg", "2a", 0, 0, 0], ["Pd", "4f", 0.25, 0.25, 0.5], ["Pt", "2b", 0.5, 0, 0], ["O", "4j", 0, 0.1696, 0.5], ["O", "8p", 0.2005, 0.3715, 0]], "relaxed_in": "r²SCAN", "starting_structure": "a calculated one from the Open Quantum Materials Database"}, "ground_state": {"method": "r²SCAN", "program": "dft", "energy_above_hull_meV_per_atom": 35, "magnetic_order": "none"}, "notes_on_the_results": {"notes": ["In this method it is a semimetal, whose few free carriers depend on how the Fermi level is smeared. Their plasma energy comes out about 0.6 eV (0.4 along a, 0.3 along b and 1.0 along c), which is too rough to count as a value, and the plasmon gets none either.", "Up to 8 eV, the mean ε₂ of the transitions between bands has local peaks of 22 at 1.8 eV and 7.5 at 5.3 eV. It is already over 1 at 0.3 eV, the lowest energy that is looked at, so no onset is given.", "At 633 nm, by axis, ε is 11 + 15i along a, −0.15 + 22i along b and 3.5 + 12i along c. Depending on the polarisation, it reflects 44% along a, 55% along b and 42% along c, a contrast of 14 points by the unrounded values.", "The absorption of a small sphere of it in water has no strong, clear peak between 0.5 and 5 eV, but rises to 51 μm² per μm³ by 5 eV. The sphere's plasmon needs ε₁ near −3.5 and a small ε₂.", "From 3.58 eV to 5.86 eV, ε₁ is negative for one polarisation and positive for another, and that is the widest of several such stretches. But to count as hyperbolic it has to be larger in size than ε₂ in both, and no such range is 0.05 eV wide. Within that stretch it comes nearest at 4.40 eV, where ε is −3.7 + 6.8i along a, 2.7 + 4.5i along b and 3.5 + 5.5i along c.", "The remaining notes are on the crystal's structure and ground state.", "The ground state's bands, in r²SCAN, touch or overlap only slightly, and that functional can close a real gap."]}, "run_times": {"this_property": ["r²SCAN single point with independent-particle optics (10 atoms, 480 k-points, 240-point k-mesh for the optics, 109 bands, k·p interpolation between the k-points): 2.2 min on 4 vCPUs (Intel Xeon)."]}}